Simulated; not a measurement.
{"formula": "C4H6HgN8S2", "space_group": "P2_1/c", "property": "relaxed structure and formation energy", "method": {"name": "r²SCAN+rVV10", "program": "dft", "known_error": "On molecular and organic crystals with hydrogen in our tests, none with a Hubbard U, it put 14 formation energies 0.1 eV per atom below their measured enthalpies, and made volumes 5% too small, on average. Its competing phases and elements may have used any of our builds. Put on one zero, their energies agreed within 0.13 meV per atom in nine of ten, but about one magnetic run in fifty ended in another state."}, "notes": ["The values with spin–orbit coupling rest on a further run, with no atom moved. All the others leave it out.", "The hull is built from a list of measured and predicted phases of these elements, in the same method. Most of those were relaxed by a learned potential and then loosely by DFT, which in a few left the potential's cell as it was.", "The formation energy leaves out zero-point energy, which matters with so much hydrogen.", "The cohesive energy is relative to free atoms, and not to free molecules.", "An organic compound can lie far above the hull and still keep, since its bonds change only over high barriers.", "The groups are judged by their atoms' distances, and leave out bonds to metals.", "A label such as C1 counts that element's sites, in the structure's order.", "Our list of phases has no other structure of this formula, so none was compared.", "In a crystal of molecules, the gap in r²SCAN+rVV10 was typically 35 to 45% narrower than by G₀W₀ in our tests."], "structure": {"cell": {"a": 11.7, "b": 5.46, "c": 7.601, "beta": 94.17}, "sites": [["Hg", "2a", 0, 0, 0], ["C", "4e", 0.2049, 0.0131, 0.3188], ["C", "4e", 0.3964, 0.1981, 0.258], ["N", "4e", 0.175, 0.6864, 0.9053], ["N", "4e", 0.2729, 0.7105, 0.4725], ["N", "4e", 0.3202, 0.029, 0.3378], ["N", "4e", 0.361, 0.6624, 0.9335], ["H", "4e", 0.3602, 0.1186, 0.7601], ["H", "4e", 0.4061, 0.1418, 0.1222], ["H", "4e", 0.4787, 0.3076, 0.8345], ["S", "4e", 0.1201, 0.2322, 0.2103]], "relaxed_in": "r²SCAN+rVV10", "before_relaxation": {"source": "a measured one from the Crystallography Open Database", "space_group": "P2_1/c", "cell": {"a": 11.808, "b": 5.668, "c": 7.689, "beta": 95.3}, "sites": [["Hg", "2a", 0, 0, 0], ["C", "4e", 0.2025, 0.0018, 0.3192], ["C", "4e", 0.3899, 0.189, 0.2602], ["N", "4e", 0.1747, 0.6908, 0.9029], ["N", "4e", 0.2729, 0.7101, 0.4677], ["N", "4e", 0.3156, 0.019, 0.3358], ["N", "4e", 0.3598, 0.6666, 0.9276], ["H", "4e", 0.3445, 0.1908, 0.6995], ["H", "4e", 0.4345, 0.1098, 0.1797], ["H", "4e", 0.4395, 0.24, 0.8515], ["S", "4e", 0.1147, 0.215, 0.2147]]}}, "values": {"formation_energy_eV_per_atom": 0.116, "energy_above_hull_meV_per_atom": 309, "cohesive_energy_eV_per_atom": 4.18, "band_gap_eV": 2.94, "gap_is_direct": true, "least_direct_gap_eV": 2.94, "density_g_per_cm3": 2.95, "volume_Å3_per_atom": 11.53, "magnetic_order": "none", "formation_energy_with_spin_orbit_eV_per_atom": 0.116, "band_gap_with_spin_orbit_eV": 2.93, "least_direct_gap_with_spin_orbit_eV": 2.94, "covalent_groups_of_non_metals_per_formula_unit": {"C2H3N4S": 2}, "dimensions_of_bonding": 0, "is_polar": false, "nearest_neighbours_Å": {"C–H": 1.09, "N–N": 1.29, "C–N": 1.33, "C–S": 1.73, "Hg–S": 2.41}, "neighbours": {"Hg": "4 S (2 at 2.41 and 2 at 3.07 Å, the nearest two 180° apart) and 2 N at 2.80 Å", "C1": "2 N at 1.33 and 1.35 Å (107° apart) and 1 S at 1.73 Å", "C2": "3 H at 1.09 Å and 1 N at 1.45 Å", "N1": "1 C at 1.33 Å, 1 N at 1.34 Å (C–N–N 106°) and 1 Hg at 2.80 Å", "N2 and N4": "2 N at 1.29 to 1.34 Å (107 to 111° apart)", "N3": "1 N at 1.34 Å and 2 C at 1.35 and 1.45 Å", "H1, H2 and H3": "1 C at 1.09 Å", "S": "1 C at 1.73 Å and 2 Hg at 2.41 and 3.07 Å"}, "shortest_distances_of_other_pairs_Å": {"Hg–C": 3.28}, "lowest_mixture_of_other_formulas": [{"formula": "C3H6N6", "space_group": "P2_1/c", "share_of_atoms": 0.524, "formation_energy_eV_per_atom": -0.23}, {"formula": "N2", "space_group": "P4_2/mnm", "share_of_atoms": 0.152, "formation_energy_eV_per_atom": -0.047, "structure_is_from": "the Materials Project"}, {"formula": "(NH4)2S5", "space_group": "P2_1/c", "share_of_atoms": 0.143, "formation_energy_eV_per_atom": -0.3, "structure_is_from": "the Materials Project"}, {"formula": "HgS", "space_group": "P3_221", "share_of_atoms": 0.095, "formation_energy_eV_per_atom": -0.242, "structure_is_from": "the Materials Project"}, {"formula": "C", "share_of_atoms": 0.086}], "energy_above_that_mixture_meV_per_atom": 309}, "measured": ["Measured at an unlisted temperature: a = 11.808 Å, b = 5.668 Å, c = 7.689 Å and β = 95.30° (Liu and Zhang, Zeitschrift für Kristallographie - New Crystal Structures, 2016; COD 8106914). The relaxed volume is 5.5% smaller. In the measured cell, the relaxed fractional coordinates put every atom but H within 0.13 Å of its measured place, and every H within 0.64 Å. A measured place of H is often rough, above all where it was found with X-rays, which hardly see H and put it too near the atom that it is bonded to.", "Measured: volume 12.20 Å³/atom (293 K, diffraction)."], "notes_on_the_results": {"notes": ["DFT reaches this structure both by itself and after a learned potential has taken the relaxation's first steps. No distortion of lower symmetry was looked for, except any that an order of spins or orbitals brings, so the crystal may be unstable against one.", "Its volume ends 5% smaller than in the measured structure from which it began. The calculation leaves out thermal and zero-point expansion.", "Through its 2 N and 4 S, Hg shares corners with 4 Hg (Hg–S–Hg 117°). That count leaves out C.", "The strongest bonds, judged by their lengths, form separate HgC₄N₈H₆S₂ groups, and the shortest contact between those is N–H at 2.48 Å. Between atoms other than H it is Hg–N at 2.80 Å.", "The formation energy is relative to solid Hg, graphite, N₂ molecules, H₂ molecules and orthorhombic S₈.", "No moments survive from a start with parallel spins.", "The band gap is direct, at Γ. The valence bands are as high at the zone-boundary point k = (0.5, 0, 0), to within 0.01 eV. The conduction bands are as low at a point near k = (0, 0.14, 0), to within 0.01 eV. Here k is in the reciprocal axes of the conventional cell."]}, "run_times": {"relaxation_and_ground_state": ["The learned potential PET-MAD, first guess at the structure, which DFT may not use (42 atoms): 21 s on 4 vCPUs (AMD EPYC).", "r²SCAN+rVV10 single point, 3 runs (42 atoms, 18 k-points): from 5 s to 11 s (spin-polarised) on 16 vCPUs (AMD EPYC), summing to 25 s.", "r²SCAN+rVV10 relaxation, 3 runs (42 atoms): from 16 s (80 k-points, 2 steps) to 24 s (18 k-points, 13 steps) on 16 vCPUs (AMD EPYC), summing to 62 s.", "r²SCAN+rVV10 single point with band energies, 2 runs (42 atoms, 24 k-points): 13 s (bands at 29 k-points) and 20 s (bands at 72 k-points) on 16 vCPUs (AMD EPYC).", "r²SCAN+rVV10+SOC single point with band energies (42 atoms, 18 k-points, bands at 14 k-points): 21 s on 16 vCPUs (AMD EPYC).", "Together these used 39 vCPU-minutes."]}}